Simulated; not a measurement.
{"formula": "Sc3PtIn3Ge2", "space_group": "P-62m", "property": "relaxed structure and formation energy", "method": {"name": "r²SCAN", "program": "dft", "known_error": "On alloys and other crystals with few anions or none in our tests, it missed measured formation enthalpies by 0.05 eV per atom and volumes by 1.5% on average. Its competing phases and elements may have used any of our builds. Put on one zero, their energies agreed within 0.13 meV per atom in nine of ten, but about one magnetic run in fifty ended in another state."}, "notes": ["A learned potential took the relaxation's first steps, and DFT finished it. No distortion of lower symmetry was looked for, except any that an order of spins or orbitals brings, so the crystal may be unstable against one.", "The values with spin–orbit coupling rest on a further run, with no atom moved. All the others leave it out.", "The hull is built from a list of measured and predicted phases of these elements, in the same method. Most of those were relaxed by a learned potential and then loosely by DFT, which in a few left the potential's cell as it was.", "In our tests the cohesive energies of 22 transition metals missed by 0.4 eV per atom on average, and a compound carries its elements' errors in proportion.", "The states at the Fermi level are averaged over about 0.1 eV.", "The formation energy is relative to hcp Sc (ferromagnetic in r²SCAN, unlike the real metal; the moments lower that metal by about 40 meV per Sc atom), fcc Pt, tetragonal In and diamond Ge.", "Our list of phases has no other structure of this formula, so none was compared."], "values": {"formation_energy_eV_per_atom": -0.695, "energy_above_hull_meV_per_atom": 64, "cohesive_energy_eV_per_atom": 4.33, "band_gap_eV": 0.0, "states_at_fermi_level_per_eV_per_atom": 0.59, "unenhanced_sommerfeld_coefficient_mJ_per_K2_per_mol_of_atoms": 1.39, "density_g_per_cm3": 7.54, "volume_Å3_per_atom": 20.05, "magnetic_order": "none", "formation_energy_with_spin_orbit_eV_per_atom": -0.694, "band_gap_with_spin_orbit_eV": 0.0, "states_at_fermi_level_with_spin_orbit_per_eV_per_atom": 0.59, "dimensions_of_bonding": 3, "is_polar": false, "nearest_neighbours_Å": {"In–Ge": 2.7, "Pt–In": 2.73, "Sc–Pt": 2.88}, "neighbours": {"Sc": "1 Pt at 2.88 Å, 4 Ge at 2.99 Å and 6 In (2 at 3.19 and 4 at 3.26 Å)", "Pt": "6 In at 2.73 Å and 3 Sc at 2.88 Å", "In": "2 Ge at 2.70 Å, 2 Pt at 2.73 Å, 2 In at 3.10 Å and 6 Sc (2 at 3.19 and 4 at 3.26 Å)", "Ge": "3 In at 2.70 Å and 6 Sc at 2.99 Å"}, "shortest_distances_of_other_pairs_Å": {"Sc–Sc": 3.74}, "lowest_mixture_of_other_formulas": [{"formula": "ScGe", "space_group": "Cmcm", "share_of_atoms": 0.444, "formation_energy_eV_per_atom": -0.895, "structure_is_from": "the Materials Project"}, {"formula": "PtIn2", "space_group": "Fm-3m", "share_of_atoms": 0.2, "formation_energy_eV_per_atom": -0.608, "structure_is_from": "the Materials Project"}, {"formula": "ScIn3", "space_group": "Pm-3m", "share_of_atoms": 0.178, "formation_energy_eV_per_atom": -0.396, "structure_is_from": "the Materials Project"}, {"formula": "Sc3Pt2In3", "space_group": "P-62m", "share_of_atoms": 0.178, "formation_energy_eV_per_atom": -0.958, "structure_is_from": "OQMD"}], "energy_above_that_mixture_meV_per_atom": 64}, "structure": {"cell": {"a": 7.103, "c": 4.129}, "sites": [["Sc", "3f", 0.4059, 0, 0], ["Pt", "1a", 0, 0, 0], ["In", "3g", 0.7476, 0, 0.5], ["Ge", "2d", "1/3", "2/3", 0.5]], "relaxed_in": "r²SCAN", "before_relaxation": {"source": "a calculated one from the Alexandria database", "space_group": "P-62m", "cell": {"a": 7.171, "c": 4.136}, "sites": [["Sc", "3f", 0.4059, 0, 0], ["Pt", "1a", 0, 0, 0], ["In", "3g", 0.747, 0, 0.5], ["Ge", "2d", "1/3", "2/3", 0.5]]}}, "notes_on_the_results": {"notes": ["No lower state came from starting with parallel or opposed spins."]}, "run_times": {"relaxation_and_ground_state": ["The learned potential PET-MAD, first guess at the structure, which DFT may not use (9 atoms): 13 s on 4 vCPUs (AMD EPYC).", "r²SCAN single point, 11 runs: from 8 s (9 atoms, 225 k-points, light settings) to 35 s (18 atoms, 5×5×5 k-mesh, spin-polarised, light settings) on 4 vCPUs (AMD EPYC), summing to 3.3 min.", "r²SCAN single point, 3 runs (18 atoms, spin-polarised, light settings): from 26 s to 33 s (both of those: 180 k-points) on 16 vCPUs (AMD EPYC), summing to 90 s.", "r²SCAN relaxation (9 atoms, 243 k-points, 4 steps): 22 s on 4 vCPUs (AMD EPYC).", "r²SCAN single point with band energies (9 atoms, 360 k-points, bands at 134 k-points): 11 s on 16 vCPUs (AMD EPYC).", "r²SCAN single point with density of states (9 atoms, 112 k-points, 896-point k-mesh for the density of states): 18 s on 4 vCPUs (AMD EPYC).", "r²SCAN+SOC single point with density of states (9 atoms, 112 k-points, 896-point k-mesh for the density of states): 21 s on 16 vCPUs (AMD EPYC).", "Together these used 49 vCPU-minutes."]}}